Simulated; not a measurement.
{"formula": "C12H14Br2N2PdS", "space_group": "P-1", "property": "effective masses", "method": {"name": "r²SCAN+rVV10 without spin–orbit coupling or phonons, as the bare bands' conductivity masses, averaged over each edge's carriers at 300 K", "program": "The DFT code and BoltzTraP2 26.3.1"}, "notes": ["A carrier's mass is the harmonic mean over directions.", "The distance to the next band is the least at one k-point, among the states within 0.1 eV of the edge.", "A density-of-states mass gives the effective density of states at 300 K, and can lie under the conductivity mass where a band isn't parabolic.", "Values are capped at 50 mₑ. A heavier mass is only rough, and the interpolation's noise can make it far too light.", "Coordinates of k are in the reciprocal axes of the conventional cell.", "The remaining notes are on the crystal's structure and ground state.", "In a crystal of molecules, the gap in r²SCAN+rVV10 was typically 35 to 45% narrower than by G₀W₀ in our tests."], "caution": "Some of these results are doubtful; see the notes after them.", "structure": {"cell": {"a": 8.357, "b": 9.579, "c": 9.785, "alpha": 106.86, "beta": 104.1, "gamma": 102.15}, "sites": [["N", "2i", 0.0951, 0.3482, 0.3318], ["N", "2i", 0.3264, 0.5401, 0.4333], ["H", "2i", 0.0312, 0.8881, 0.782], ["H", "2i", 0.066, 0.7707, 0.8888], ["H", "2i", 0.049, 0.3371, 0.5369], ["H", "2i", 0.0683, 0.8932, 0.1968], ["H", "2i", 0.0952, 0.0891, 0.4386], ["H", "2i", 0.1677, 0.7708, 0.748], ["H", "2i", 0.2721, 0.0899, 0.6797], ["H", "2i", 0.3477, 0.5845, 0.6672], ["H", "2i", 0.3705, 0.8777, 0.091], ["H", "2i", 0.365, 0.7012, 0.9573], ["H", "2i", 0.4432, 0.9052, 0.6796], ["H", "2i", 0.4488, 0.2774, 0.4442], ["H", "2i", 0.5071, 0.7658, 0.144], ["H", "2i", 0.5047, 0.6541, 0.3566], ["Pd", "2i", 0.2416, 0.4222, 0.1011], ["C", "2i", 0.0517, 0.7786, 0.7781], ["C", "2i", 0.1295, 0.3943, 0.4863], ["C", "2i", 0.1522, 0.8982, 0.3031], ["C", "2i", 0.1667, 0.0071, 0.4384], ["C", "2i", 0.2164, 0.4378, 0.2988], ["C", "2i", 0.2429, 0.7916, 0.3033], ["C", "2i", 0.2676, 0.008, 0.5745], ["C", "2i", 0.2747, 0.5162, 0.5506], ["C", "2i", 0.3519, 0.7959, 0.4393], ["C", "2i", 0.3606, 0.9037, 0.5742], ["C", "2i", 0.3825, 0.7632, 0.0747], ["C", "2i", 0.4487, 0.6812, 0.4471], ["S", "2i", 0.2072, 0.6585, 0.119], ["Br", "2i", 0.2514, 0.3893, 0.8399], ["Br", "2i", 0.2855, 0.17, 0.0834]], "relaxed_in": "r²SCAN+rVV10", "starting_structure": "a measured one from the Crystallography Open Database"}, "values": {"electron_mass_mₑ": 2.2, "electron_masses_by_direction_mₑ": {"at 16° from b": 1.2, "at 21° from [011]": 2.2, "at 4° from the normal to the bc plane": 13}, "electron_density_of_states_mass_mₑ": 2.6, "effective_density_of_conduction_states_at_300_K_per_cm3": 1.1e+20, "conduction_bottom_at": "zone-boundary point k = (0.5, −0.5, 0)", "distance_to_the_next_conduction_band_eV": 0.02, "hole_mass_mₑ": 32, "hole_masses_by_direction_mₑ": {"at 11° from the normal to the bc plane": 19, "at 2° from c": 34, "at 7° from the normal to the ac plane": "over 50"}, "hole_density_of_states_mass_mₑ": 14, "effective_density_of_valence_states_at_300_K_per_cm3": 1.4e+21, "valence_top_at": "zone-boundary point k = (0, 0.5, −0.5)", "distance_to_the_next_valence_band_eV": 0.01}, "ground_state": {"method": "r²SCAN+rVV10", "program": "dft", "energy_above_hull_meV_per_atom": 229, "magnetic_order": "none"}, "notes_on_the_results": {"notes": ["Holes, whose edge lies at the zone-boundary point k = (0, 0.5, −0.5): 18.7 mₑ at 11° from the normal to the bc plane, 34.0 at 2° from c and 93 at 7° from the normal to the ac plane, with a harmonic mean of 32.0. Their density-of-states mass, with all bands and valleys, is 14.3 mₑ. At the edge's own wavevector, the next band lies 0.09 eV lower. Among the states within 0.1 eV of the edge, that vertical distance falls to about 0.01 eV.", "HSE06 puts the valence top at zone-boundary point k = (0.5, 0, −0.5), so the holes' masses may differ from these."], "on_the_method": {"known_error": "We have no test on crystals of molecules or on bands as narrow as its holes', whose masses depend strongly on the functional, and whose real carriers often hop as small polarons."}}, "run_times": {"this_property": ["r²SCAN+rVV10 single point with band energies, 5 runs (64 atoms, 18 k-points): from 43 s (bands at 50 k-points) to 2.2 min (bands at 320 k-points) on 16 vCPUs (Intel Xeon), summing to 7.5 min.", "BoltzTraP2, band interpolation and Boltzmann transport (64 atoms, 10 bands, 501 irreducible k-points): 5 s on 4 vCPUs (AMD EPYC).", "Together these used 2.0 vCPU-hours."]}}